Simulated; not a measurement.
{"material": "amorphous Ge₄₂Se₅₈", "family": "selector and phase-change alloys", "design": {"base": "Se", "second": "Ge", "second_percent": 42, "third": null, "third_percent": 0, "fourth": null, "fourth_percent": 0}, "nominal_atomic_percent": {"Ge": 42.0, "Se": 58.0}, "method": "One cell of this glass, which learned potentials quenched from the melt and DFT then relaxed. One cell's values scatter about the glass's. The melts were cooled under a load, which was chosen to bring six trial glasses near their measured densities. So fast a quench leaves more disorder than a real glass has, and the composition may really crystallise or unmix. VASP then calculated the cells in r²SCAN+rVV10 at one k-point, without spin. A cell counts as relaxed if no force is over 0.15 eV/Å. A learned potential proposes how the ions follow a strain or a field, and directions in which it slides are pinned. That can leave one cell's modulus a fifth too high. The moduli are Voigt's averages, an upper bound. Neighbours are counted within 0.4 Å of the sum of their covalent radii but not across four-membered rings, and their means are over the atoms. The mean bond length averages each kind of bond's median. The formation energy is from the elements' crystals and molecules, whose runs had their own cutoff and k-meshes, with no correction. The electrons' responses are plain r²SCAN's. The spectrum is of independent electrons on a finer mesh, with the empty bands raised by HSE06's shift. Tauc's line is fitted where α is 100,000 to 400,000 per cm. The index is at 1550 nm, from that spectrum alone. The index leaves out the defects' absorption, below the Tauc gap or under 0.25 eV in r²SCAN. A nearly gapless cell's index can be a fifth from the others'.", "check_against_measurements": {"summary": "Against measurements on chalcogenide films and glasses, this method's mean error, and its root-mean-square error in a change, were: density 3% low and 4% (32 cases, and 1 with no value); Young's modulus 14% low and 20% (32 cases); index 7% high and 11% (18 cases); dielectric constant κ 4% high and 24% (8 cases, and 2 with no value); Tauc gap 22% low and 29% (27 cases). Over amorphous materials of all sorts, they were 1% high and 2% for 50 bond lengths, and 1% high and 13% for 53 coordination numbers. Between like materials the Tauc gap did no better than predicting no change. There were too few cases to judge dielectric constant κ. No formation energy or thermal conductivity was compared.", "properties": {"density": {"bar": "met", "least_change_taken_as_resolved": "10%"}, "Young's modulus": {"bar": "missed, with an error in a change of 20%, against a bar of 13% and 44% for predicting no change", "least_change_taken_as_resolved": "22%"}, "refractive index": {"bar": "missed, with an error in a change of 11%, against a bar of 3.5% and 22% for predicting no change", "least_change_taken_as_resolved": "13%"}, "mean bond length": {"bar": "missed, with an error in a change of 2.7% among films, against a bar of 2% and 22% for predicting no change", "least_change_taken_as_resolved": "4%"}, "mean coordination number": {"bar": "missed, with an error in a change of 13% (15% among films), against a bar of 10% and 69% for predicting no change", "least_change_taken_as_resolved": "17%"}}, "failed": {"Tauc gap, between like materials": "an error in a change of 29%, against a bar of 9% and 24% for predicting no change"}}, "atoms_in_the_cell": {"Ge": 42, "Se": 58}, "density_g_per_cm3": 4.553, "youngs_modulus_gpa": 25.809, "mean_coordination": 2.84, "mean_bond_length_angstrom": 2.432, "formation_energy_ev_per_atom": -0.162, "bulk_modulus_gpa": 19.755, "shear_modulus_gpa": 10.064, "failures": [], "structure_from_the_learned_potential": {"cubic_cell_side_angstrom": 14.046, "positions_angstrom": {"Ge": [[11.478, 5.777, 5.774], [2.61, 11.391, 13.315], [7.274, 8.828, 4.726], [10.395, 1.426, 11.037], [6.087, 1.153, 8.382], [6.997, 4.773, 4.251], [3.546, 12.793, 9.823], [7.136, 6.837, 9.384], [0.15, 2.011, 1.392], [8.924, 3.508, 7.236], [3.878, 3.303, 5.419], [6.179, 11.88, 6.869], [0.489, 7.164, 4.284], [13.882, 4.589, 8.599], [12.727, 11.913, 5.077], [10.905, 9.176, 6.614], [12.187, 1.731, 7.168], [1.521, 0.558, 6.088], [10.168, 2.636, 3.864], [9.397, 10.634, 2.832], [6.185, 12.458, 4.412], [1.069, 4.672, 11.827], [6.884, 0.038, 12.85], [0.644, 10.904, 10.757], [7.429, 6.416, 13.027], [4.511, 6.335, 11.586], [9.546, 9.164, 0.637], [12.67, 4.859, 2.138], [10.081, 12.293, 12.836], [0.745, 10.836, 2.337], [1.355, 9.505, 4.4], [3.498, 13.194, 2.003], [11.053, 9.104, 11.802], [2.223, 7.652, 10.881], [8.505, 0.469, 1.652], [12.296, 9.147, 8.915], [6.956, 9.543, 7.099], [14.018, 0.772, 10.15], [6.722, 3.612, 11.536], [3.818, 6.866, 4.893], [12.619, 2.575, 13.607], [2.04, 1.438, 13.904]], "Se": [[3.936, 12.041, 7.43], [9.305, 1.634, 5.826], [11.815, 10.983, 10.567], [11.05, 4.222, 0.555], [1.131, 13.167, 2.253], [1.96, 5.213, 9.644], [1.025, 6.801, 12.851], [10.709, 11.605, 6.225], [6.728, 10.488, 3.043], [8.848, 9.923, 12.439], [12.953, 3.779, 11.457], [5.521, 1.71, 6.162], [8.976, 9.167, 8.201], [3.827, 5.338, 6.698], [4.108, 1.213, 1.058], [7.58, 13.35, 8.009], [9.477, 8.381, 4.073], [4.503, 1.183, 10.035], [7.934, 1.988, 14.014], [5.432, 4.927, 9.799], [8.781, 5.042, 11.72], [11.727, 0.214, 9.139], [1.814, 13.502, 12.479], [0.685, 8.958, 9.176], [11.811, 0.468, 12.845], [6.353, 8.034, 11.594], [8.232, 7.197, 1.036], [3.514, 9.16, 5.388], [5.519, 5.082, 13.545], [12.627, 7.126, 2.85], [3.253, 10.213, 11.378], [7.553, 5.288, 6.488], [5.368, 8.199, 8.152], [4.443, 11.434, 0.734], [3.833, 12.746, 4.275], [11.327, 7.356, 10.287], [8.847, 4.341, 2.809], [1.09, 12.772, 9.016], [0.613, 2.231, 8.03], [8.755, 13.513, 11.147], [13.828, 6.286, 6.489], [2.331, 6.062, 3.251], [10.698, 0.736, 2.552], [0.438, 10.755, 6.172], [1.861, 2.474, 4.545], [10.961, 4.463, 7.948], [12.452, 11.01, 2.859], [0.893, 9.967, 0.149], [0.731, 4.419, 1.253], [12.318, 3.643, 4.334], [5.099, 3.667, 3.383], [13.191, 0.228, 5.107], [8.195, 12.456, 0.546], [11.771, 8.537, 13.972], [2.792, 3.104, 12.329], [7.964, 2.51, 9.173], [5.982, 6.985, 3.672], [6.832, 0.473, 3.343]]}}, "structure_relaxed_by_dft": {"cubic_cell_side_angstrom": 14.067, "positions_angstrom": {"Ge": [[11.358, 5.806, 5.809], [2.584, 11.453, 13.404], [7.238, 8.842, 4.722], [10.404, 1.322, 10.963], [6.035, 1.219, 8.308], [6.891, 4.778, 4.228], [3.692, 12.854, 9.826], [7.114, 6.791, 9.542], [0.112, 1.976, 1.316], [8.887, 3.519, 7.236], [3.837, 3.312, 5.428], [6.188, 11.876, 6.871], [0.396, 7.217, 4.397], [13.858, 4.531, 8.696], [12.673, 11.989, 5.111], [10.965, 9.205, 6.426], [12.266, 1.722, 7.237], [1.474, 0.492, 6.091], [10.065, 2.639, 3.822], [9.424, 10.652, 2.8], [6.189, 12.495, 4.413], [1.081, 4.798, 11.803], [6.977, 13.917, 12.701], [0.707, 10.921, 10.796], [7.541, 6.355, 13.117], [4.466, 6.223, 11.894], [9.683, 9.168, 0.605], [12.648, 4.876, 2.158], [10.23, 12.189, 12.871], [0.749, 10.928, 2.423], [1.321, 9.551, 4.502], [3.488, 13.35, 2.055], [11.251, 9.047, 11.753], [2.367, 7.767, 10.877], [8.496, 0.368, 1.565], [12.441, 9.168, 8.777], [6.994, 9.52, 7.122], [0.043, 0.755, 10.203], [6.807, 3.582, 11.63], [3.785, 6.899, 4.953], [12.635, 2.639, 13.546], [2.02, 1.501, 13.861]], "Se": [[3.93, 12.058, 7.409], [9.272, 1.645, 5.818], [11.931, 10.967, 10.504], [11.054, 4.23, 0.53], [1.095, 13.289, 2.298], [1.917, 5.278, 9.599], [1.029, 6.93, 12.815], [10.65, 11.665, 6.243], [6.742, 10.523, 3.019], [9.02, 9.853, 12.383], [12.978, 3.879, 11.403], [5.58, 1.781, 6.062], [9.08, 9.008, 8.063], [3.858, 5.34, 6.738], [4.069, 1.327, 1.014], [7.499, 13.386, 8.089], [9.463, 8.423, 4.092], [4.307, 1.328, 9.814], [7.975, 1.832, 13.876], [5.413, 4.93, 9.965], [8.885, 5.022, 11.74], [11.85, 0.103, 9.131], [1.728, 13.543, 12.513], [0.858, 9.034, 9.155], [11.813, 0.526, 12.861], [6.353, 7.962, 11.775], [8.341, 7.225, 1.072], [3.43, 9.138, 5.631], [5.771, 4.895, 13.743], [12.628, 7.163, 2.852], [3.3, 10.172, 11.552], [7.579, 5.336, 6.424], [5.408, 8.265, 8.303], [4.421, 11.57, 0.793], [3.825, 12.846, 4.317], [11.498, 7.349, 10.189], [8.704, 4.292, 2.729], [1.178, 12.819, 9.088], [0.669, 2.19, 8.073], [8.924, 13.312, 11.085], [13.735, 6.255, 6.563], [2.253, 6.131, 3.342], [10.646, 0.722, 2.545], [0.402, 10.9, 6.231], [1.81, 2.459, 4.603], [10.882, 4.528, 7.979], [12.441, 11.08, 2.896], [0.898, 10.02, 0.259], [0.724, 4.367, 1.375], [12.204, 3.669, 4.303], [4.962, 3.695, 3.358], [13.142, 0.285, 5.138], [8.199, 12.361, 0.451], [11.891, 8.461, 13.95], [2.779, 3.167, 12.289], [7.933, 2.517, 9.175], [5.92, 7.009, 3.645], [6.782, 0.442, 3.211]]}}, "run_times": ["melt and quench on a learned NEP in LAMMPS, and an anneal on PET-MAD-S 1.6, 6 runs (100 atoms): 879 to 1,271 s each on 4 vCPUs (AMD EPYC).", "r²SCAN+rVV10 relaxation in VASP, 6 runs (100 atoms): 599 to 1,491 s each on 16 vCPUs (AMD EPYC, Intel Xeon).", "r²SCAN response to a field in VASP, 4 runs (100 atoms): 952 to 1,137 s each on 16 vCPUs (Intel Xeon).", "r²SCAN+rVV10 force constants in VASP, 4 runs (100 atoms): 426 to 960 s each on 16 vCPUs (AMD EPYC, Intel Xeon).", "r²SCAN+rVV10 elastic constants in VASP, 6 runs (100 atoms): 595 to 1,159 s each on 16 vCPUs (AMD EPYC, Intel Xeon).", "HSE06 levels in VASP, 4 runs (100 atoms): 144 to 221 s each on 16 vCPUs (AMD EPYC, Intel Xeon).", "r²SCAN optical spectrum in VASP, 4 runs (100 atoms): 330 to 411 s each on 16 vCPUs (Intel Xeon)."]}